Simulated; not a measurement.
{"formula": "AlCr2Te4", "space_group": "Fd-3m", "property": "electric field gradients and quadrupole couplings", "method": {"name": "r²SCAN+rVV10", "program": "dft", "known_error": "In our tests on 74 crystals, none a known magnet or with a U, 83 quadrupole couplings lay typically 10% from the measured ones, but small ones can be far off, and in four salts with nearly degenerate d orbitals Fe's Mössbauer splittings were mostly 1.6 to 3 times too large."}, "notes": ["The gradients are for atoms at rest. Vzz is the tensor's principal value of largest size. A coupling is the size of eQVzz/h, for the isotope's tabulated quadrupole moment Q (Stone, IAEA, INDC(NDS)-0833, 2021).", "Spin–orbit coupling is left out, which can move the gradients at and beside Te. In our tests it moved some heavy elements' by next to nothing, and Bi's in Bi₂Se₃ by over half.", "The gradients are those of the magnetic state, whose order, uneven filling of the orbitals or slight distortion can give a site a gradient or an asymmetry that the structure's symmetry forbids. Where it makes a site's atoms differ, the largest is given. An NQR line leaves out the hyperfine field of that order, which would split it.", "The remaining notes are on the crystal's structure and ground state.", "r²SCAN+rVV10 can give a metal moments that are too large, or that the real one lacks, and can choose the wrong order."], "caution": "Some of these results are doubtful; see the notes after them.", "structure": {"origin_choice": 2, "cell": {"a": 11.471}, "sites": [["Al", "8a", 0.125, 0.125, 0.125], ["Cr", "16d", 0.5, 0.5, 0.5], ["Te", "32e", 0.2584, 0.2584, 0.2584]], "relaxed_in": "r²SCAN+rVV10", "starting_structure": "a calculated one from the Alexandria database"}, "values": {"sites": {"Al": {"Vzz_1e21_V_per_m2": 0.0}, "Cr": {"Vzz_1e21_V_per_m2": -0.52, "asymmetry": 0.0, "Vzz_axis": "along ⟨111⟩", "isotope": "53Cr", "quadrupole_coupling_size_MHz": 1.9, "highest_NQR_line_MHz": 0.949}, "Te": {"Vzz_1e21_V_per_m2": 21.1, "asymmetry": 0.0}}}, "ground_state": {"method": "r²SCAN+rVV10", "program": "dft", "energy_above_hull_meV_per_atom": 31, "magnetic_order": "ferromagnetic"}, "notes_on_the_results": {"notes": ["At Cr, a coarser mesh of k-points changes the gradient by 9%.", "Among the atoms of Cr, Vzz lies along 4 different directions.", "By Löwdin's projections, Cr's d orbitals hold 4.84 electrons, and dxy + dx²−y² − (dxz + dyz)/2 − dz² is −0.02, with z along the axis of Vzz. These counts move charge from anions to cations, so they compare only between sites with like neighbours, and to about 0.03 electron. A positive imbalance makes Vzz more positive, but uneven p orbitals, which aren't counted, often outweigh it.", "At Te, a coarser mesh of k-points may change the gradient by up to a quarter, or by 0.04 × 10²¹ V/m² where it is small."]}, "run_times": {"this_property": ["r²SCAN+rVV10 single point with electric field gradients, 2 runs (14 atoms, spin-polarised): 15 s (6×6×6 k-mesh) and 20 s (8×8×8 k-mesh) on 16 vCPUs (AMD EPYC).", "r²SCAN+rVV10 single point (14 atoms, 6×6×6 k-mesh, spin-polarised): 17 s on 16 vCPUs (AMD EPYC).", "Together these used 14 vCPU-minutes."]}}